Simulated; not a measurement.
{"formula": "SrNbO3", "space_group": "Pm-3m", "property": "vacancy", "of": {"defect": "Nb vacancy", "charge": 0}, "method": {"name": "r²SCAN supercell, relaxed in a fixed cell", "program": "dft", "known_error": "In 25 pure metals the vacancy's energy was 0.3 eV from the measured one on average and up to 1.1 eV off; no alloy or metallic compound was checked, and of magnetic compounds only two oxides, whose O vacancies were 0.3 and 0.9 eV too high."}, "notes": ["It is in a supercell of 60 atoms that repeats every 9.9 Å.", "In the compound the chemical potential of Nb is at most its element's, and wherever it is lower, the vacancy costs less by as much.", "The remaining notes are on the crystal's structure and ground state.", "A measured crystal that otherwise matches it is reported with a distortion to a lower symmetry, which the calculated one lacks."], "structure": {"cell": {"a": 4.038}, "sites": [["Sr", "1a", 0, 0, 0], ["Nb", "1b", 0.5, 0.5, 0.5], ["O", "3c", 0, 0.5, 0.5]], "relaxed_in": "r²SCAN", "starting_structure": "a calculated one from the Materials Project"}, "values": {"formation_energy_with_its_atom_put_in_its_element_eV": 1.31, "the_same_with_no_atom_moved_eV": 5.73, "element_as": "bcc Nb (space group Im-3m)", "change_of_net_moment_muB": 0.0}, "ground_state": {"method": "r²SCAN", "program": "dft", "energy_above_hull_meV_per_atom": 4, "magnetic_order": "none"}, "notes_on_the_results": {"notes": ["Relaxing moves the nearest atoms: 6 O by 0.18 Å outwards on average. The distances that shorten by 0.4 Å or more, to under 3.6 Å, are 6 O–O from 4.04 to 3.58 Å.", "The vacancy is set against the supercell relaxed without it, which lies 0.15 eV under the undistorted crystal. A learned potential (PET-OMat) finds the crystal itself ready to distort, as DFT does, so DFT started from the undistorted crystal. Other minima weren't looked for, and one may be lower."]}, "run_times": {"this_property": ["The learned potential PET-OMat, relaxations of a supercell with a vacancy (59 atoms, 1 defect position): 28 s on 16 vCPUs (AMD EPYC).", "r²SCAN relaxation in a fixed cell, 2 runs (3×3×3 k-mesh): 23 s (60 atoms, 5 steps) and 35 s (59 atoms, 7 steps) on 16 vCPUs (AMD EPYC).", "r²SCAN single point, 5 runs: from 16 s (59 atoms, 3×3×3 k-mesh) to 85 s (59 atoms, 192 k-points) on 16 vCPUs (AMD EPYC), summing to 4.0 min.", "r²SCAN single point, 2 runs (5 atoms): 5 s (324 k-points) and 15 s (2,304 k-points) on 4 vCPUs (AMD EPYC).", "Together these used 89 vCPU-minutes.", "Its runs, timed or not, include those on the perfect crystal, but not any shared ones behind its element's energy."]}}